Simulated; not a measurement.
{"formula": "Na4CrV3O8", "space_group": "C2/m", "property": "magnetic ground state among collinear orders", "method": {"name": "r²SCAN+U (U = 1 eV on Cr and 1 eV on V)", "program": "dft", "known_error": "On oxides and halides with a U in our tests, it told rightly whether a magnet has a net moment or is an antiferromagnet in 158 of 184, missed measured ordered moments by 0.3 μB on average, and gave an order to 10 of 11 that really have none. Its competing phases and elements may have used any of our builds. Put on one zero, their energies agreed within 0.13 meV per atom in nine of ten, but about one magnetic run in fifty ended in another state."}, "notes": ["The moments are spins alone, and a site's is that within a sphere whose radius is about 0.4 of its atom's shortest bond.", "A label such as V1 counts that element's sites, in the structure's order.", "In our tests on oxides, the gap in r²SCAN with a U missed measured ones by 0.5 eV on average, and was about as often too wide as too narrow.", "With a U, an order of the d orbitals can distort a crystal far more than it really does."], "caution": "Some of these results are doubtful; see the notes after them.", "values": {"magnetic_order": "ferrimagnetic", "kind_of_order_is_decided_in_this_method": false, "net_moment_μB_per_formula_unit": 1.0, "magnetisation_T": 0.07, "site_moments_μB": {"Cr": 2.43, "V1": 1.52, "V2": -1.51}, "list_of_orders": [{"order": "spins opposed in all of the Cr–V pairs at 3.01 Å, all at 5.22 Å and none at 5.59 Å", "energy_meV_per_magnetic_atom": -17.1}, {"order": "Cr opposed to V (spins opposed in all of the Cr–V pairs at 3.01 Å, all at 5.22 Å and all at 5.59 Å)", "energy_meV_per_magnetic_atom": -16.9}, {"order": "the ground state's order (spins opposed in 2/3 of the Cr–V pairs at 3.01 Å, 2/3 at 5.22 Å and 2/3 at 5.59 Å)", "energy_meV_per_magnetic_atom": -10.7}, {"order": "spins opposed in 2/3 of the Cr–V pairs at 3.01 Å, 1/3 at 5.22 Å and 1/3 at 5.59 Å", "energy_meV_per_magnetic_atom": -10.5}, {"order": "parallel spins", "energy_meV_per_magnetic_atom": 0}]}, "structure": {"cell": {"a": 10.485, "b": 5.945, "c": 6.355, "beta": 122.96}, "sites": [["Na", "2a", 0, 0, 0], ["Na", "2b", 0, 0.5, 0], ["Na", "4e", 0.25, 0.25, 0], ["Cr", "2c", 0, 0, 0.5], ["V", "2d", 0, 0.5, 0.5], ["V", "4f", 0.25, 0.25, 0.5], ["O", "4i", 0.2315, 0, 0.6997], ["O", "4i", 0.2613, 0, 0.2971], ["O", "8j", 0.0129, 0.2506, 0.2975]], "relaxed_in": "r²SCAN+U (U = 1 eV on Cr and 1 eV on V)", "starting_structure": "a guess, made by putting other elements into another crystal's structure, and relaxing or resizing it with learned potentials"}, "ground_state": {"method": "r²SCAN+U", "program": "dft", "energy_above_hull_meV_per_atom": 5}, "notes_on_the_results": {"notes": ["By their coarse meshes of k-points, the list's energies can be several meV off.", "The crystal's relaxation began in space group R-3m with 16 atoms in the primitive cell, and didn't keep that symmetry.", "The magnetic order is undecided, since the runs disagree on how the lowest states rank. One of them has opposed spins and no net moment, and the values are for another. Spins are parallel out to 2.97 Å, and opposed in all of the Cr–V2 pairs at 3.01 Å and in all of the V1–V2 pairs at 3.01 Å.", "This is the lowest state found from ten collinear starts. The list's distances and energies, per Cr or V atom, are from rougher runs with fewer k-points, on the structure relaxed from parallel spins. With the two compared states relaxed and with the full k-points, this state lies 24 meV per Cr or V atom below parallel spins. The order that is lowest in the list was relaxed too, and ended clearly higher. The list leaves out further states, from −5.7 up.", "This order ends lower than in the list, after a relaxation that strains the crystal by up to 1.4% and shifts atoms by up to 0.05 Å.", "The electrons with a U may settle in several states, and this is the lowest that a search found in this cell. The orbitals with a U have less symmetry than the starting structure, and the atoms were free to follow."]}}